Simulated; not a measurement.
{"formula": "MgIn14Sn", "space_group": "Amm2", "property": "electric field gradients and quadrupole couplings", "method": {"name": "r²SCAN", "program": "dft", "known_error": "In our tests on 74 crystals, 83 quadrupole couplings of various elements lay typically 10% from the measured ones, and within 25% four times in five, though small ones can be far off."}, "notes": ["Spin–orbit coupling is left out, which can move the gradients at and beside In and Sn. In our tests it moved some heavy elements' by next to nothing, and Bi's in Bi₂Se₃ by over half.", "The remaining notes are on the crystal's structure and ground state.", "r²SCAN puts grey tin, the reference for Sn, about 0.1 eV per atom too far below white tin, the metal (against the real difference in Mehl et al., arXiv:2010.07168). So a metal's formation energy can be about 0.1 eV too high for each Sn atom, as our fit to measured intermetallics also finds, with a wide scatter. That changes its energy above the hull only where elemental Sn is a competing phase."], "caution": "Some of these results are doubtful; see the notes after them.", "structure": {"cell": {"a": 10.976, "b": 6.558, "c": 11.539}, "sites": [["Mg", "2a", 0, 0, 0], ["In", "2b", 0.5, 0, 0.1663], ["In", "2b", 0.5, 0, 0.6705], ["In", "4c", 0.2454, 0, 0.836], ["In", "4c", 0.2567, 0, 0.3328], ["In", "4d", 0, 0.2497, 0.2493], ["In", "4e", 0.5, 0.2477, 0.9215], ["In", "8f", 0.2435, 0.2499, 0.0845], ["Sn", "2a", 0, 0, 0.4903]], "relaxed_in": "r²SCAN", "starting_structure": "a calculated one from the Alexandria database"}, "values": {"sites": null}, "ground_state": {"method": "r²SCAN", "program": "dft", "energy_above_hull_meV_per_atom": 27, "magnetic_order": "none"}, "notes_on_the_results": {"notes": ["The gradients are for atoms at rest. Vzz is the tensor's principal value of largest size, in 10²¹ V/m², and η its asymmetry. C_Q is the size of eQVzz/h, for ¹¹⁵In, which has spin 9/2 and Q = +772 mb (Stone, IAEA, INDC(NDS)-0833, 2021). A site's number counts its element's sites in the structure's order. None is given as a value, since a gradient at In didn't settle.", "The gradient at In1 didn't settle, since its Vzz of about +0.27 changes by 0.20 on a coarser mesh of k-points.", "At In2, Vzz = +1.99 along a and η = 0.52, so ¹¹⁵In has C_Q = 37.1 MHz and its highest NQR line at 6.05 MHz.", "At In3, Vzz = −1.36 along its bonds to In and Mg and η = 0.61, so ¹¹⁵In has C_Q = 25.3 MHz and its highest NQR line at 4.09 MHz. A coarser mesh of k-points changes it by 10%.", "At In4, Vzz = +1.22 at 88° to its shortest bond (to In) and η = 0.97, so ¹¹⁵In has C_Q = 22.8 MHz and its highest NQR line at 3.50 MHz. A coarser mesh of k-points changes it by 11%.", "At In5, Vzz = −3.28 towards a neighbouring Mg and η = 0.05, so ¹¹⁵In has C_Q = 61.2 MHz and its highest NQR line at 10.2 MHz.", "At In6, Vzz = −1.03 at 13° to its shortest bond (to In) and η = 0.04, so ¹¹⁵In has C_Q = 19.2 MHz and its highest NQR line at 3.19 MHz. A coarser mesh of k-points changes it by 9%.", "At In7, Vzz = −1.68 at 39° to its shortest bond (to In) and η = 0.25, so ¹¹⁵In has C_Q = 31.4 MHz and its highest NQR line at 5.22 MHz. A coarser mesh of k-points changes it by 10%.", "By Löwdin's projections, In2's p orbital along the axis of Vzz holds 0.53 electrons, and the two across it 0.56 each on average; In5's p orbital along the axis of Vzz holds 0.74 electrons, and the two across it 0.58 each on average; In7's p orbital along the axis of Vzz holds 0.64 electrons, and the two across it 0.57 each on average. These counts move charge from anions to cations, so they compare only between sites with like neighbours, and to about 0.03 electron. In our tests an imbalance of under 0.2 electron followed the gradient poorly.", "Vzz at other sites: Mg +0.09, Sn −6.64.", "At another element's site that isn't called unsure, a coarser mesh of k-points may change the gradient by up to a quarter, or by 0.04 × 10²¹ V/m² where it is small."]}, "run_times": {"this_property": ["r²SCAN single point with electric field gradients, 2 runs (16 atoms): 24 s (256 k-points) and 49 s (500 k-points) on 16 vCPUs (AMD EPYC).", "r²SCAN single point (16 atoms, 600 k-points): 72 s on 16 vCPUs (AMD EPYC).", "Together these used 39 vCPU-minutes."]}}